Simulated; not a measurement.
{"formula": "C15H17Br2FeN2O3", "space_group": "P-1", "property": "electric field gradients and quadrupole couplings", "method": {"name": "r²SCAN+rVV10", "program": "dft", "known_error": "In our tests on 74 crystals, none a known magnet or with a U, 83 quadrupole couplings lay typically 10% from the measured ones, but small ones can be far off, and in four salts with nearly degenerate d orbitals Fe's Mössbauer splittings were mostly 1.6 to 3 times too large."}, "notes": ["The gradients are for atoms at rest. Vzz is the tensor's principal value of largest size. A coupling is the size of eQVzz/h, for the isotope's tabulated quadrupole moment Q (Stone, IAEA, INDC(NDS)-0833, 2021). A site's number counts its element's sites in the structure's order.", "The gradients are those of the magnetic state, whose order, uneven filling of the orbitals or slight distortion can give a site a gradient or an asymmetry that the structure's symmetry forbids. Where it makes a site's atoms differ, the largest is given. An NQR line leaves out the hyperfine field of that order, which would split it.", "Our tests had no ²H, and no ¹⁴N in a molecule. Where water or a CH₃, NH₃ or NH₄ group turns, a measured coupling is an average, and can be far smaller.", "The remaining notes are on the crystal's structure and ground state.", "Without a U, the gap in r²SCAN+rVV10 of a compound with moments on an open d shell can be several times too narrow.", "r²SCAN+rVV10 can choose the wrong magnetic order, or give one to a crystal that really has none."], "caution": "Some of these results are doubtful; see the notes after them.", "structure": {"cell": {"a": 8.084, "b": 8.378, "c": 13.525, "alpha": 86.31, "beta": 84.89, "gamma": 63.89}, "sites": [["N", "2i", 0.0482, 0.2222, 0.4099], ["N", "2i", 0.064, 0.4464, 0.2598], ["H", "2i", 0.0081, 1.0008, 0.6057], ["H", "2i", 0.0692, 0.3048, 0.8046], ["H", "2i", 0.0645, 0.0508, 0.7615], ["H", "2i", 0.0842, 0.2003, 0.4821], ["H", "2i", 0.103, 0.6063, 0.0297], ["H", "2i", 0.1848, 0.8139, 0.5453], ["H", "2i", 0.1998, 0.6838, 0.3768], ["H", "2i", 0.2616, 0.0205, 0.3222], ["H", "2i", 0.3238, 0.1663, 0.3815], ["H", "2i", 0.3362, 0.2888, 0.0095], ["H", "2i", 0.3584, 0.464, 0.3458], ["H", "2i", 0.3729, 0.5501, 0.4592], ["H", "2i", 0.3697, 0.9791, 0.5902], ["H", "2i", 0.3875, 0.0771, 0.1542], ["H", "2i", 0.3826, 0.0834, 0.6974], ["H", "2i", 0.4183, 0.6223, 0.9474], ["H", "2i", 0.4368, 0.1558, 0.5784], ["Fe", "2i", 0.0872, 0.4763, 0.5988], ["C", "2i", 0.0345, 0.5605, 0.1822], ["C", "2i", 0.0788, 0.8549, 0.607], ["C", "2i", 0.1296, 0.5098, 0.0907], ["C", "2i", 0.1479, 0.91, 0.7755], ["C", "2i", 0.1691, 0.7905, 0.7034], ["C", "2i", 0.1869, 0.2761, 0.25], ["C", "2i", 0.2144, 0.1594, 0.3424], ["C", "2i", 0.2377, 0.8484, 0.8626], ["C", "2i", 0.2585, 0.3336, 0.08], ["C", "2i", 0.2802, 0.6053, 0.7171], ["C", "2i", 0.2768, 0.5487, 0.4076], ["C", "2i", 0.2872, 0.2151, 0.1604], ["C", "2i", 0.3431, 0.1081, 0.6201], ["C", "2i", 0.3483, 0.6689, 0.8795], ["C", "2i", 0.3687, 0.5512, 0.8068], ["O", "2i", 0.1566, 0.4829, 0.4556], ["O", "2i", 0.1574, 0.2283, 0.6142], ["O", "2i", 0.2978, 0.4919, 0.6503], ["Br", "2i", 0.2213, 0.0121, 0.9586], ["Br", "2i", 0.4725, 0.6938, 0.1724]], "relaxed_in": "r²SCAN+rVV10", "starting_structure": "a measured one from the Crystallography Open Database"}, "values": {"sites": {"N1": {"Vzz_1e21_V_per_m2": -8.54, "asymmetry": 0.39, "isotope": "14N", "quadrupole_coupling_size_MHz": 4.22, "highest_NQR_line_MHz": 3.58}, "N2": {"Vzz_1e21_V_per_m2": -6.9, "asymmetry": 0.08, "isotope": "14N", "quadrupole_coupling_size_MHz": 3.41, "highest_NQR_line_MHz": 2.62}, "H1": {"Vzz_1e21_V_per_m2": 2.6, "asymmetry": 0.03, "isotope": "2H", "quadrupole_coupling_size_MHz": 0.18, "highest_NQR_line_MHz": 0.136}, "H2": {"Vzz_1e21_V_per_m2": 2.81, "asymmetry": 0.06, "isotope": "2H", "quadrupole_coupling_size_MHz": 0.194, "highest_NQR_line_MHz": 0.148}, "H3": {"Vzz_1e21_V_per_m2": 2.84, "asymmetry": 0.09, "isotope": "2H", "quadrupole_coupling_size_MHz": 0.196, "highest_NQR_line_MHz": 0.151}, "H4": {"Vzz_1e21_V_per_m2": 2.94, "asymmetry": 0.16, "isotope": "2H", "quadrupole_coupling_size_MHz": 0.203, "highest_NQR_line_MHz": 0.16}, "H5": {"Vzz_1e21_V_per_m2": 2.87, "asymmetry": 0.06, "isotope": "2H", "quadrupole_coupling_size_MHz": 0.198, "highest_NQR_line_MHz": 0.151}, "H6": {"Vzz_1e21_V_per_m2": 2.68, "asymmetry": 0.05, "isotope": "2H", "quadrupole_coupling_size_MHz": 0.185, "highest_NQR_line_MHz": 0.142}, "H7": {"Vzz_1e21_V_per_m2": 2.67, "asymmetry": 0.06, "isotope": "2H", "quadrupole_coupling_size_MHz": 0.185, "highest_NQR_line_MHz": 0.141}, "H8": {"Vzz_1e21_V_per_m2": 2.61, "asymmetry": 0.07, "isotope": "2H", "quadrupole_coupling_size_MHz": 0.18, "highest_NQR_line_MHz": 0.138}, "H9": {"Vzz_1e21_V_per_m2": 2.68, "asymmetry": 0.06, "isotope": "2H", "quadrupole_coupling_size_MHz": 0.185, "highest_NQR_line_MHz": 0.142}, "H10": {"Vzz_1e21_V_per_m2": 2.77, "asymmetry": 0.03, "isotope": "2H", "quadrupole_coupling_size_MHz": 0.192, "highest_NQR_line_MHz": 0.145}, "H11": {"Vzz_1e21_V_per_m2": 2.69, "asymmetry": 0.09, "isotope": "2H", "quadrupole_coupling_size_MHz": 0.186, "highest_NQR_line_MHz": 0.143}, "H12": {"Vzz_1e21_V_per_m2": 2.72, "asymmetry": 0.06, "isotope": "2H", "quadrupole_coupling_size_MHz": 0.188, "highest_NQR_line_MHz": 0.144}, "H13": {"Vzz_1e21_V_per_m2": 2.66, "asymmetry": 0.09, "isotope": "2H", "quadrupole_coupling_size_MHz": 0.184, "highest_NQR_line_MHz": 0.142}, "H14": {"Vzz_1e21_V_per_m2": 2.84, "asymmetry": 0.06, "isotope": "2H", "quadrupole_coupling_size_MHz": 0.196, "highest_NQR_line_MHz": 0.15}, "H15": {"Vzz_1e21_V_per_m2": 2.65, "asymmetry": 0.09, "isotope": "2H", "quadrupole_coupling_size_MHz": 0.183, "highest_NQR_line_MHz": 0.142}, "H16": {"Vzz_1e21_V_per_m2": 2.91, "asymmetry": 0.07, "isotope": "2H", "quadrupole_coupling_size_MHz": 0.201, "highest_NQR_line_MHz": 0.154}, "H17": {"Vzz_1e21_V_per_m2": 2.63, "asymmetry": 0.09, "isotope": "2H", "quadrupole_coupling_size_MHz": 0.182, "highest_NQR_line_MHz": 0.141}, "Fe": {"Vzz_1e21_V_per_m2": 2.92, "asymmetry": 0.93}, "C1": {"Vzz_1e21_V_per_m2": 3.13, "asymmetry": 0.83}, "C2": {"Vzz_1e21_V_per_m2": 2.39, "asymmetry": 0.45}, "C3": {"Vzz_1e21_V_per_m2": 2.95, "asymmetry": 0.02}, "C4": {"Vzz_1e21_V_per_m2": 2.46, "asymmetry": 0.12}, "C5": {"Vzz_1e21_V_per_m2": 1.64, "asymmetry": 0.55}, "C6": {"Vzz_1e21_V_per_m2": 2.93, "asymmetry": 0.73}, "C7": {"Vzz_1e21_V_per_m2": 2.18, "asymmetry": 0.52}, "C8": {"Vzz_1e21_V_per_m2": 3.33, "asymmetry": 0.77}, "C9": {"Vzz_1e21_V_per_m2": 3.99, "asymmetry": 0.01}, "C10": {"Vzz_1e21_V_per_m2": -2.31, "asymmetry": 0.65}, "C11": {"Vzz_1e21_V_per_m2": 3.71, "asymmetry": 0.09}, "C12": {"Vzz_1e21_V_per_m2": 2.7, "asymmetry": 0.1}, "C13": {"Vzz_1e21_V_per_m2": 2.94, "asymmetry": 0.04}, "C14": {"Vzz_1e21_V_per_m2": 2.05, "asymmetry": 0.16}, "C15": {"Vzz_1e21_V_per_m2": 3.47, "asymmetry": 0.69}, "O1": {"Vzz_1e21_V_per_m2": 14.6, "asymmetry": 0.46, "isotope": "17O", "quadrupole_coupling_size_MHz": 9.03, "highest_NQR_line_MHz": 2.61}, "O2": {"Vzz_1e21_V_per_m2": 15.0, "asymmetry": 0.16, "isotope": "17O", "quadrupole_coupling_size_MHz": 9.28, "highest_NQR_line_MHz": 2.77}, "O3": {"Vzz_1e21_V_per_m2": 13.2, "asymmetry": 0.76, "isotope": "17O", "quadrupole_coupling_size_MHz": 8.19, "highest_NQR_line_MHz": 2.25}, "Br1": {"Vzz_1e21_V_per_m2": 73.5, "asymmetry": 0.04, "Vzz_axis": "towards a neighbouring C", "isotope": "79Br", "quadrupole_coupling_size_MHz": 548, "highest_NQR_line_MHz": 274}, "Br2": {"Vzz_1e21_V_per_m2": 73.2, "asymmetry": 0.12, "Vzz_axis": "towards a neighbouring C", "isotope": "79Br", "quadrupole_coupling_size_MHz": 546, "highest_NQR_line_MHz": 274}}}, "ground_state": {"method": "r²SCAN+rVV10", "program": "dft", "energy_above_hull_meV_per_atom": 266, "magnetic_order": "antiferromagnetic"}, "notes_on_the_results": {"notes": ["By Löwdin's projections, Br1's p orbital along the axis of Vzz holds 1.21 electrons, and the two across it 1.95 each on average; Br2's p orbital along the axis of Vzz holds 1.22 electrons, and the two across it 1.94 each on average. These counts move charge from anions to cations, so they compare only between sites with like neighbours, and to about 0.03 electron. In our tests such counts followed large changes of a gradient, but not always those of about 10%.", "Where the asymmetry is near 1, Vzz's sign and axis say little."]}, "run_times": {"this_property": ["r²SCAN+rVV10 single point with electric field gradients (80 atoms, 60 k-points, spin-polarised): 5.3 min on 16 vCPUs (Intel Xeon).", "r²SCAN+rVV10 single point (80 atoms, 60 k-points, spin-polarised): 6.3 min on 16 vCPUs (Intel Xeon).", "Together these used 3.1 vCPU-hours."]}}